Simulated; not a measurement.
{"material": "amorphous La₀.₈Ga₀.₂O₁.₅ on 4H-SiC", "family": "amorphous insulators on GaN and silicon carbide", "design": {"channel": "4H-SiC", "host": "La", "guest": "Ga", "share": 0.2, "nitrogen": 0}, "what": "one periodic stack of amorphous La₀.₈Ga₀.₂O₁.₅ and 4H-SiC(0001), with two interfaces", "formula": "Ga7La29C120H24O66Si120", "method": "Quenched from the melt with the learned potential PET-MAD, and partly relaxed in r²SCAN with the channel's inner planes held. The barriers use this stack's line-up, HSE06 edges for the channel, and dielectric-dependent PBE0 edges for the vibrating glass. The channel is two mirrored halves, whose backs are capped with hydrogen and face each other across a gap.", "check_against_measurements": {"summary": "Barriers for holes were compared with 18 photoemission values from three groups, mostly of simple oxides on GaN. A change of insulator within one group's values was 0.63 eV off, against 1.03 eV for predicting no change, but among the metal oxides alone it was hardly better than predicting no change. Barriers for electrons failed the same check (1.6 eV off, no better than no change), and oxynitrides, the interface's own dipole and the other properties are unchecked.", "properties": {"barrier for holes": {"bar": "missed, with an error in a change of 0.63 eV, where 0.5 was allowed and predicting no change gives 1.03", "least_change_taken_as_resolved": "0.65 eV"}}, "failed": {"barrier for electrons": "an error in a change of 1.63 eV, against a bar of 0.50 and 1.60 for predicting no change"}}, "known_limit": "Against 12 measured cases on GaN and SiC, ten of this method's conduction edges were within about 0.8 eV, as often high as low. MgO's was about 3 eV too low, and that of an oxide of Al and Ti 1.5 eV too high. So a change in the barrier for electrons between insulators was no better than predicting none.", "caveats": ["By our own rule, a cell is partly crystallised if its cations' strongest Bragg peak is over half a perfect crystal's. Glassy ones have 0.15 to 0.4 of it, and some lie between.", "The hybrid's gaps of these glasses can miss those of real films by about 2 eV either way. Silica's is 9.9 eV against a measured 8.9 (Afanas'ev and Stesmans, 2000), and MgO's barriers on GaN are 2.3 eV for holes and 0.1 for electrons, against a measured 1.2 and 2.8 (Supardan and colleagues, 2019)."], "quench_ps": 13.8, "partly_crystallised": false, "strongest_bragg_peak_of_the_cations": 0.486, "barriers_ev": {"electrons": 0.218, "holes": 1.814}, "r2scan_gap_at_one_k_point_ev": 1.402, "largest_force_left_ev_angstrom": 0.092, "structure_from_learned_potential": {"lattice_angstrom": [[9.228, 5.328, 0.0], [-9.228, 5.328, 0.0], [0.0, 0.0, 46.028]], "sites_fractional": [["Si", 0.0035, 0.5037, 0.597], ["Si", 0.1644, 0.8371, 0.5963], ["Si", 0.9965, 0.9959, 0.5955], ["Si", 0.1704, 0.3307, 0.596], ["Si", 0.3357, 0.6661, 0.596], ["Si", 0.3367, 0.1673, 0.595], ["Si", 0.5018, 0.5007, 0.5938], ["Si", 0.6664, 0.8354, 0.5961], ["Si", 0.4973, 0.9979, 0.5963], ["Si", 0.6702, 0.3337, 0.5955], ["Si", 0.8334, 0.6687, 0.5952], ["Si", 0.8378, 0.1709, 0.5956], ["C", 0.1687, 0.6697, 0.5831], ["C", 0.3334, 0.0004, 0.582], ["C", 0.1667, 0.1629, 0.5824], ["C", 0.3339, 0.4989, 0.5818], ["C", 0.5005, 0.8336, 0.5821], ["C", 0.503, 0.3336, 0.5816], ["C", 0.6669, 0.6692, 0.5817], ["C", 0.8332, 0.0011, 0.5822], ["C", 0.667, 0.1659, 0.5826], ["C", 0.8355, 0.5008, 0.5825], ["C", 0.9988, 0.8331, 0.5812], ["C", 0.005, 0.3372, 0.5826], ["Si", 0.1668, 0.6671, 0.5413], ["Si", 0.3332, 0.9999, 0.5408], ["Si", 0.1664, 0.1657, 0.5409], ["Si", 0.333, 0.4999, 0.5407], ["Si", 0.5001, 0.8334, 0.5409], ["Si", 0.5006, 0.3331, 0.5404], ["Si", 0.6667, 0.6675, 0.5406], ["Si", 0.833, 1.0, 0.5409], ["Si", 0.6665, 0.1664, 0.541], ["Si", 0.8339, 0.5, 0.541], ["Si", 0.9999, 0.8333, 0.5405], ["Si", 0.0011, 0.3344, 0.5411], ["C", 0.1667, 0.5, 0.5271], ["C", 0.3333, 0.8333, 0.5271], ["C", 0.1667, 1.0, 0.5271], ["C", 0.3333, 0.3333, 0.5271], ["C", 0.5, 0.6667, 0.5271], ["C", 0.5, 0.1667, 0.5271], ["C", 0.6667, 0.5, 0.5271], ["C", 0.8333, 0.8333, 0.5271], ["C", 0.6667, 1.0, 0.5271], ["C", 0.8333, 0.3333, 0.5271], ["C", 0.0, 0.6667, 0.5271], ["C", 0.0, 0.1667, 0.5271], ["Si", 0.1667, 0.5, 0.486], ["Si", 0.3333, 0.8333, 0.486], ["Si", 0.1667, 1.0, 0.486], ["Si", 0.3333, 0.3333, 0.486], ["Si", 0.5, 0.6667, 0.486], ["Si", 0.5, 0.1667, 0.486], ["Si", 0.6667, 0.5, 0.486], ["Si", 0.8333, 0.8333, 0.486], ["Si", 0.6667, 1.0, 0.486], ["Si", 0.8333, 0.3333, 0.486], ["Si", 0.0, 0.6667, 0.486], ["Si", 0.0, 0.1667, 0.486], ["C", 0.1667, 0.6667, 0.4723], ["C", 0.3333, 0.0, 0.4723], ["C", 0.1667, 0.1667, 0.4723], ["C", 0.3333, 0.5, 0.4723], ["C", 0.5, 0.8333, 0.4723], ["C", 0.5, 0.3333, 0.4723], ["C", 0.6667, 0.6667, 0.4723], ["C", 0.8333, 0.0, 0.4723], ["C", 0.6667, 0.1667, 0.4723], ["C", 0.8333, 0.5, 0.4723], ["C", 0.0, 0.8333, 0.4723], ["C", 0.0, 0.3333, 0.4723], ["Si", 0.1667, 0.6667, 0.4313], ["Si", 0.3333, 0.0, 0.4313], ["Si", 0.1667, 0.1667, 0.4313], ["Si", 0.3333, 0.5, 0.4313], ["Si", 0.5, 0.8333, 0.4313], ["Si", 0.5, 0.3333, 0.4313], ["Si", 0.6667, 0.6667, 0.4313], ["Si", 0.8333, 0.0, 0.4313], ["Si", 0.6667, 0.1667, 0.4313], ["Si", 0.8333, 0.5, 0.4313], ["Si", 0.0, 0.8333, 0.4313], ["Si", 0.0, 0.3333, 0.4313], ["C", 1.0, 0.5, 0.4177], ["C", 0.1667, 0.8333, 0.4177], ["C", 0.0, 0.0, 0.4177], ["C", 0.1667, 0.3333, 0.4177], ["C", 0.3333, 0.6667, 0.4177], ["C", 0.3333, 0.1667, 0.4177], ["C", 0.5, 0.5, 0.4177], ["C", 0.6667, 0.8333, 0.4177], ["C", 0.5, 1.0, 0.4177], ["C", 0.6667, 0.3333, 0.4177], ["C", 0.8333, 0.6667, 0.4177], ["C", 0.8333, 0.1667, 0.4177], ["Si", 1.0, 0.5, 0.3766], ["Si", 0.1667, 0.8333, 0.3766], ["Si", 0.0, 0.0, 0.3766], ["Si", 0.1667, 0.3333, 0.3766], ["Si", 0.3333, 0.6667, 0.3766], ["Si", 0.3333, 0.1667, 0.3766], ["Si", 0.5, 0.5, 0.3766], ["Si", 0.6667, 0.8333, 0.3766], ["Si", 0.5, 1.0, 0.3766], ["Si", 0.6667, 0.3333, 0.3766], ["Si", 0.8333, 0.6667, 0.3766], ["Si", 0.8333, 0.1667, 0.3766], ["C", 0.1667, 0.6667, 0.3629], ["C", 0.3333, 0.0, 0.3629], ["C", 0.1667, 0.1667, 0.3629], ["C", 0.3333, 0.5, 0.3629], ["C", 0.5, 0.8333, 0.3629], ["C", 0.5, 0.3333, 0.3629], ["C", 0.6667, 0.6667, 0.3629], ["C", 0.8333, 0.0, 0.3629], ["C", 0.6667, 0.1667, 0.3629], ["C", 0.8333, 0.5, 0.3629], ["C", 0.0, 0.8333, 0.3629], ["C", 0.0, 0.3333, 0.3629], ["H", 0.1667, 0.6667, 0.3396], ["H", 0.3333, 0.0, 0.3396], ["H", 0.1667, 0.1667, 0.3396], ["H", 0.3333, 0.5, 0.3396], ["H", 0.5, 0.8333, 0.3396], ["H", 0.5, 0.3333, 0.3396], ["H", 0.6667, 0.6667, 0.3396], ["H", 0.8333, 0.0, 0.3396], ["H", 0.6667, 0.1667, 0.3396], ["H", 0.8333, 0.5, 0.3396], ["H", 0.0, 0.8333, 0.3396], ["H", 0.0, 0.3333, 0.3396], ["Si", 0.0002, 0.5018, 0.9977], ["Si", 0.1667, 0.8323, 0.9993], ["Si", 0.0009, 0.0034, 0.0017], ["Si", 0.1668, 0.3356, 0.0002], ["Si", 0.3397, 0.665, 0.9993], ["Si", 0.3324, 0.1669, 0.999], ["Si", 0.5013, 0.4975, 0.0006], ["Si", 0.6671, 0.8348, 0.0028], ["Si", 0.4965, 0.9963, 0.9997], ["Si", 0.6636, 0.3316, 0.9991], ["Si", 0.8335, 0.6701, 0.9978], ["Si", 0.8302, 0.1666, 0.9994], ["C", 0.1697, 0.6661, 0.0126], ["C", 0.3318, 0.0001, 0.0133], ["C", 0.1681, 0.1688, 0.0141], ["C", 0.3353, 0.499, 0.0141], ["C", 0.4998, 0.8334, 0.0146], ["C", 0.4989, 0.3309, 0.0139], ["C", 0.667, 0.6663, 0.0138], ["C", 0.8338, 0.0028, 0.0144], ["C", 0.6645, 0.1655, 0.0131], ["C", 0.832, 0.5012, 0.0123], ["C", 0.9999, 0.8339, 0.0133], ["C", 0.9975, 0.3334, 0.013], ["Si", 0.1672, 0.6663, 0.0539], ["Si", 0.3329, 0.0001, 0.0543], ["Si", 0.1675, 0.1673, 0.0548], ["Si", 0.3335, 0.4998, 0.0547], ["Si", 0.4999, 0.8332, 0.0551], ["Si", 0.4997, 0.3327, 0.0546], ["Si", 0.6669, 0.6667, 0.0548], ["Si", 0.833, 0.0005, 0.0552], ["Si", 0.6664, 0.1668, 0.0543], ["Si", 0.8332, 0.5004, 0.0537], ["Si", 0.9999, 0.8328, 0.0544], ["Si", 0.9993, 0.3336, 0.0541], ["C", 0.1667, 0.5, 0.0683], ["C", 0.3333, 0.8333, 0.0683], ["C", 0.1667, 1.0, 0.0683], ["C", 0.3333, 0.3333, 0.0683], ["C", 0.5, 0.6667, 0.0683], ["C", 0.5, 0.1667, 0.0683], ["C", 0.6667, 0.5, 0.0683], ["C", 0.8333, 0.8333, 0.0683], ["C", 0.6667, 1.0, 0.0683], ["C", 0.8333, 0.3333, 0.0683], ["C", 0.0, 0.6667, 0.0683], ["C", 0.0, 0.1667, 0.0683], ["Si", 0.1667, 0.5, 0.1094], ["Si", 0.3333, 0.8333, 0.1094], ["Si", 0.1667, 1.0, 0.1094], ["Si", 0.3333, 0.3333, 0.1094], ["Si", 0.5, 0.6667, 0.1094], ["Si", 0.5, 0.1667, 0.1094], ["Si", 0.6667, 0.5, 0.1094], ["Si", 0.8333, 0.8333, 0.1094], ["Si", 0.6667, 1.0, 0.1094], ["Si", 0.8333, 0.3333, 0.1094], ["Si", 0.0, 0.6667, 0.1094], ["Si", 0.0, 0.1667, 0.1094], ["C", 0.1667, 0.6667, 0.1231], ["C", 0.3333, 0.0, 0.1231], ["C", 0.1667, 0.1667, 0.1231], ["C", 0.3333, 0.5, 0.1231], ["C", 0.5, 0.8333, 0.1231], ["C", 0.5, 0.3333, 0.1231], ["C", 0.6667, 0.6667, 0.1231], ["C", 0.8333, 0.0, 0.1231], ["C", 0.6667, 0.1667, 0.1231], ["C", 0.8333, 0.5, 0.1231], ["C", 0.0, 0.8333, 0.1231], ["C", 0.0, 0.3333, 0.1231], ["Si", 0.1667, 0.6667, 0.1641], ["Si", 0.3333, 0.0, 0.1641], ["Si", 0.1667, 0.1667, 0.1641], ["Si", 0.3333, 0.5, 0.1641], ["Si", 0.5, 0.8333, 0.1641], ["Si", 0.5, 0.3333, 0.1641], ["Si", 0.6667, 0.6667, 0.1641], ["Si", 0.8333, 0.0, 0.1641], ["Si", 0.6667, 0.1667, 0.1641], ["Si", 0.8333, 0.5, 0.1641], ["Si", 0.0, 0.8333, 0.1641], ["Si", 0.0, 0.3333, 0.1641], ["C", 1.0, 0.5, 0.1777], ["C", 0.1667, 0.8333, 0.1777], ["C", 0.0, 0.0, 0.1777], ["C", 0.1667, 0.3333, 0.1777], ["C", 0.3333, 0.6667, 0.1777], ["C", 0.3333, 0.1667, 0.1777], ["C", 0.5, 0.5, 0.1777], ["C", 0.6667, 0.8333, 0.1777], ["C", 0.5, 1.0, 0.1777], ["C", 0.6667, 0.3333, 0.1777], ["C", 0.8333, 0.6667, 0.1777], ["C", 0.8333, 0.1667, 0.1777], ["Si", 1.0, 0.5, 0.2188], ["Si", 0.1667, 0.8333, 0.2188], ["Si", 0.0, 0.0, 0.2188], ["Si", 0.1667, 0.3333, 0.2188], ["Si", 0.3333, 0.6667, 0.2188], ["Si", 0.3333, 0.1667, 0.2188], ["Si", 0.5, 0.5, 0.2188], ["Si", 0.6667, 0.8333, 0.2188], ["Si", 0.5, 1.0, 0.2188], ["Si", 0.6667, 0.3333, 0.2188], ["Si", 0.8333, 0.6667, 0.2188], ["Si", 0.8333, 0.1667, 0.2188], ["C", 0.1667, 0.6667, 0.2325], ["C", 0.3333, 0.0, 0.2325], ["C", 0.1667, 0.1667, 0.2325], ["C", 0.3333, 0.5, 0.2325], ["C", 0.5, 0.8333, 0.2325], ["C", 0.5, 0.3333, 0.2325], ["C", 0.6667, 0.6667, 0.2325], ["C", 0.8333, 0.0, 0.2325], ["C", 0.6667, 0.1667, 0.2325], ["C", 0.8333, 0.5, 0.2325], ["C", 0.0, 0.8333, 0.2325], ["C", 0.0, 0.3333, 0.2325], ["H", 0.1667, 0.6667, 0.2558], ["H", 0.3333, 0.0, 0.2558], ["H", 0.1667, 0.1667, 0.2558], ["H", 0.3333, 0.5, 0.2558], ["H", 0.5, 0.8333, 0.2558], ["H", 0.5, 0.3333, 0.2558], ["H", 0.6667, 0.6667, 0.2558], ["H", 0.8333, 0.0, 0.2558], ["H", 0.6667, 0.1667, 0.2558], ["H", 0.8333, 0.5, 0.2558], ["H", 0.0, 0.8333, 0.2558], ["H", 0.0, 0.3333, 0.2558], ["La", 0.4859, 0.6298, 0.6682], ["O", 0.3031, 0.7668, 0.862], ["O", 0.3523, 0.1803, 0.6315], ["O", 0.1591, 0.8519, 0.6315], ["La", 0.0879, 0.5646, 0.8668], ["O", 0.4991, 0.0586, 0.8437], ["O", 0.5042, 0.4933, 0.6297], ["La", 0.4961, 0.4276, 0.8705], ["O", 0.6481, 0.3207, 0.9636], ["O", 0.8465, 0.1822, 0.6308], ["O", 0.8783, 0.0501, 0.6805], ["O", 0.7835, 0.0578, 0.8472], ["La", 0.2593, 0.9602, 0.8595], ["O", 0.2369, 0.0242, 0.8017], ["Ga", 0.92, 0.0964, 0.9408], ["O", 0.0417, 0.7319, 0.8317], ["La", 0.4802, 0.0388, 0.7923], ["O", 0.7554, 0.7319, 0.6834], ["O", 0.8187, 0.2997, 0.8986], ["O", 0.0132, 0.6927, 0.8991], ["La", 0.2843, 0.7563, 0.9284], ["O", 0.1651, 0.8333, 0.9641], ["O", 0.6996, 0.5059, 0.7588], ["La", 0.577, 0.6186, 0.7917], ["O", 0.571, 0.6445, 0.8434], ["O", 0.5255, 0.8552, 0.9087], ["La", 0.0907, 0.9387, 0.928], ["O", 0.9068, 0.8962, 0.819], ["O", 0.6665, 0.8384, 0.6326], ["La", 0.8309, 0.4989, 0.9283], ["O", 0.8166, 0.1534, 0.9634], ["La", 0.7235, 0.293, 0.7392], ["O", 0.3768, 0.4056, 0.9152], ["La", 0.2769, 0.7952, 0.6652], ["O", 0.1929, 0.2693, 0.7045], ["O", 0.0042, 0.5092, 0.6333], ["La", 0.8505, 0.5482, 0.6667], ["O", 0.0216, 0.7578, 0.7696], ["Ga", 0.0456, 0.8626, 0.8029], ["O", 0.053, 0.9628, 0.8774], ["La", 0.7315, 0.259, 0.8517], ["O", 0.0698, 0.2028, 0.9153], ["La", 0.051, 0.3542, 0.6651], ["O", 0.7052, 0.2337, 0.7953], ["La", 0.8893, 0.5064, 0.798], ["O", 0.0389, 0.959, 0.7174], ["O", 0.9689, 0.3932, 0.8318], ["La", 0.9768, 0.1239, 0.7296], ["O", 0.3676, 0.6665, 0.9646], ["O", 0.1907, 0.5212, 0.9064], ["Ga", 0.8249, 0.8837, 0.6568], ["O", 0.4616, 0.1666, 0.7486], ["O", 0.5415, 0.4001, 0.6856], ["La", 0.4171, 0.363, 0.7345], ["O", 0.245, 0.237, 0.843], ["O", 0.3982, 0.3713, 0.7875], ["O", 0.9633, 0.4285, 0.7567], ["O", 0.9978, 0.5081, 0.9628], ["La", 0.5612, 0.8444, 0.7369], ["Ga", 0.5085, 0.3396, 0.648], ["La", 0.6243, 0.7273, 0.9353], ["O", 0.8284, 0.3228, 0.6906], ["O", 0.83, 0.9355, 0.9176], ["O", 0.7302, 0.4835, 0.8423], ["O", 0.5681, 0.8686, 0.7994], ["O", 0.0463, 0.6765, 0.7037], ["O", 0.4872, 0.99, 0.6317], ["La", 0.1675, 0.0817, 0.6684], ["O", 0.5144, 0.4948, 0.9653], ["Ga", 0.2388, 0.211, 0.8027], ["Ga", 0.4645, 0.3316, 0.9412], ["O", 0.307, 0.0042, 0.69], ["O", 0.1783, 0.3184, 0.6314], ["La", 0.6708, 0.0865, 0.6655], ["O", 0.3325, 0.1727, 0.9632], ["La", 0.848, 0.7324, 0.8624], ["O", 0.7596, 0.8325, 0.7599], ["O", 0.5581, 0.3043, 0.9092], ["Ga", 0.2064, 0.3889, 0.9281], ["La", 0.0156, 0.1466, 0.8667], ["O", 0.9984, 0.0161, 0.9666], ["O", 0.8314, 0.6753, 0.6303], ["La", 0.169, 0.5859, 0.7336], ["La", 0.5944, 0.1107, 0.9249], ["O", 0.0813, 0.1614, 0.7779], ["O", 0.6672, 0.3358, 0.6323], ["O", 0.985, 0.9843, 0.6315], ["O", 0.7408, 0.0861, 0.7455], ["O", 0.3181, 0.9827, 0.9082], ["O", 0.2437, 0.5646, 0.688], ["O", 0.5189, 0.8523, 0.6875], ["La", 0.8526, 0.721, 0.7313], ["La", 0.5427, 0.8467, 0.8561], ["O", 0.3378, 0.8197, 0.7514], ["O", 0.487, 0.9793, 0.9649], ["O", 0.4495, 0.5913, 0.7441], ["O", 0.8285, 0.6811, 0.9626], ["La", 0.8213, 0.0404, 0.7962], ["La", 0.2353, 0.9568, 0.7376], ["O", 0.6872, 0.6102, 0.9005], ["O", 0.3446, 0.6632, 0.6314], ["O", 0.1627, 0.3373, 0.9655]]}, "structure_after_r2scan": {"lattice_angstrom": [[9.228, 5.328, 0.0], [-9.228, 5.328, 0.0], [0.0, 0.0, 46.028]], "sites_fractional": [["Si", 0.0031, 0.5032, 0.5969], ["Si", 0.1642, 0.8366, 0.5959], ["Si", 0.9971, 0.9967, 0.5946], ["Si", 0.1698, 0.3312, 0.5958], ["Si", 0.3354, 0.6655, 0.596], ["Si", 0.3343, 0.1662, 0.5947], ["Si", 0.5012, 0.4999, 0.5939], ["Si", 0.6652, 0.8346, 0.5955], ["Si", 0.4969, 0.9977, 0.5962], ["Si", 0.6679, 0.3325, 0.5951], ["Si", 0.8336, 0.6713, 0.5948], ["Si", 0.8371, 0.1702, 0.5955], ["C", 0.1684, 0.6691, 0.583], ["C", 0.3331, 0.0003, 0.5818], ["C", 0.1661, 0.1638, 0.582], ["C", 0.334, 0.499, 0.5817], ["C", 0.4996, 0.8332, 0.582], ["C", 0.5013, 0.3328, 0.5813], ["C", 0.6659, 0.6683, 0.5815], ["C", 0.8326, 0.0007, 0.5819], ["C", 0.6666, 0.1657, 0.5824], ["C", 0.8346, 0.5015, 0.5829], ["C", 0.9993, 0.8335, 0.5807], ["C", 0.004, 0.3367, 0.5824], ["Si", 0.1669, 0.667, 0.5414], ["Si", 0.3332, 0.9998, 0.5408], ["Si", 0.1663, 0.1658, 0.5408], ["Si", 0.3331, 0.4999, 0.5408], ["Si", 0.4999, 0.8333, 0.541], ["Si", 0.5002, 0.3329, 0.5404], ["Si", 0.6664, 0.6673, 0.5406], ["Si", 0.8329, 0.9999, 0.5408], ["Si", 0.6664, 0.1662, 0.5411], ["Si", 0.8338, 0.5002, 0.5412], ["Si", 0.0001, 0.8333, 0.5404], ["Si", 0.001, 0.3344, 0.5412], ["C", 0.1667, 0.5, 0.5271], ["C", 0.3333, 0.8333, 0.5271], ["C", 0.1667, 1.0, 0.5271], ["C", 0.3333, 0.3333, 0.5271], ["C", 0.5, 0.6667, 0.5271], ["C", 0.5, 0.1667, 0.5271], ["C", 0.6667, 0.5, 0.5271], ["C", 0.8333, 0.8333, 0.5271], ["C", 0.6667, 1.0, 0.5271], ["C", 0.8333, 0.3333, 0.5271], ["C", 0.0, 0.6667, 0.5271], ["C", 0.0, 0.1667, 0.5271], ["Si", 0.1667, 0.5, 0.486], ["Si", 0.3333, 0.8333, 0.486], ["Si", 0.1667, 1.0, 0.486], ["Si", 0.3333, 0.3333, 0.486], ["Si", 0.5, 0.6667, 0.486], ["Si", 0.5, 0.1667, 0.486], ["Si", 0.6667, 0.5, 0.486], ["Si", 0.8333, 0.8333, 0.486], ["Si", 0.6667, 1.0, 0.486], ["Si", 0.8333, 0.3333, 0.486], ["Si", 0.0, 0.6667, 0.486], ["Si", 0.0, 0.1667, 0.486], ["C", 0.1667, 0.6667, 0.4723], ["C", 0.3333, 0.0, 0.4723], ["C", 0.1667, 0.1667, 0.4723], ["C", 0.3333, 0.5, 0.4723], ["C", 0.5, 0.8333, 0.4723], ["C", 0.5, 0.3333, 0.4723], ["C", 0.6667, 0.6667, 0.4723], ["C", 0.8333, 0.0, 0.4723], ["C", 0.6667, 0.1667, 0.4723], ["C", 0.8333, 0.5, 0.4723], ["C", 0.0, 0.8333, 0.4723], ["C", 0.0, 0.3333, 0.4723], ["Si", 0.1667, 0.6667, 0.4313], ["Si", 0.3333, 0.0, 0.4313], ["Si", 0.1667, 0.1667, 0.4313], ["Si", 0.3333, 0.5, 0.4313], ["Si", 0.5, 0.8333, 0.4313], ["Si", 0.5, 0.3333, 0.4313], ["Si", 0.6667, 0.6667, 0.4313], ["Si", 0.8333, 0.0, 0.4313], ["Si", 0.6667, 0.1667, 0.4313], ["Si", 0.8333, 0.5, 0.4313], ["Si", 0.0, 0.8333, 0.4313], ["Si", 0.0, 0.3333, 0.4313], ["C", 1.0, 0.5, 0.4177], ["C", 0.1667, 0.8333, 0.4177], ["C", 0.0, 0.0, 0.4177], ["C", 0.1667, 0.3333, 0.4177], ["C", 0.3333, 0.6667, 0.4177], ["C", 0.3333, 0.1667, 0.4177], ["C", 0.5, 0.5, 0.4177], ["C", 0.6667, 0.8333, 0.4177], ["C", 0.5, 1.0, 0.4177], ["C", 0.6667, 0.3333, 0.4177], ["C", 0.8333, 0.6667, 0.4177], ["C", 0.8333, 0.1667, 0.4177], ["Si", 1.0, 0.5, 0.3766], ["Si", 0.1667, 0.8333, 0.3766], ["Si", 0.0, 0.0, 0.3766], ["Si", 0.1667, 0.3333, 0.3766], ["Si", 0.3333, 0.6667, 0.3766], ["Si", 0.3333, 0.1667, 0.3766], ["Si", 0.5, 0.5, 0.3766], ["Si", 0.6667, 0.8333, 0.3766], ["Si", 0.5, 1.0, 0.3766], ["Si", 0.6667, 0.3333, 0.3766], ["Si", 0.8333, 0.6667, 0.3766], ["Si", 0.8333, 0.1667, 0.3766], ["C", 0.1667, 0.6667, 0.3629], ["C", 0.3333, 0.0, 0.3629], ["C", 0.1667, 0.1667, 0.3629], ["C", 0.3333, 0.5, 0.3629], ["C", 0.5, 0.8333, 0.3629], ["C", 0.5, 0.3333, 0.3629], ["C", 0.6667, 0.6667, 0.3629], ["C", 0.8333, 0.0, 0.3629], ["C", 0.6667, 0.1667, 0.3629], ["C", 0.8333, 0.5, 0.3629], ["C", 0.0, 0.8333, 0.3629], ["C", 0.0, 0.3333, 0.3629], ["H", 0.1667, 0.6667, 0.3396], ["H", 0.3333, 0.0, 0.3396], ["H", 0.1667, 0.1667, 0.3396], ["H", 0.3333, 0.5, 0.3396], ["H", 0.5, 0.8333, 0.3396], ["H", 0.5, 0.3333, 0.3396], ["H", 0.6667, 0.6667, 0.3396], ["H", 0.8333, 0.0, 0.3396], ["H", 0.6667, 0.1667, 0.3396], ["H", 0.8333, 0.5, 0.3396], ["H", 0.0, 0.8333, 0.3396], ["H", 0.0, 0.3333, 0.3396], ["Si", 0.9997, 0.501, 0.9974], ["Si", 0.1666, 0.832, 0.9986], ["Si", 0.0031, 0.0021, 0.0015], ["Si", 0.1649, 0.3336, 0.0001], ["Si", 0.3378, 0.6626, 0.999], ["Si", 0.3318, 0.1662, 0.999], ["Si", 0.4978, 0.4943, 0.0004], ["Si", 0.6658, 0.8342, 0.0091], ["Si", 0.4961, 0.9973, 0.9997], ["Si", 0.663, 0.3306, 0.9991], ["Si", 0.8348, 0.6699, 0.9975], ["Si", 0.8293, 0.167, 0.9993], ["C", 0.1695, 0.6658, 0.0121], ["C", 0.3313, 0.9994, 0.0131], ["C", 0.1676, 0.1682, 0.0141], ["C", 0.3337, 0.4975, 0.0139], ["C", 0.4983, 0.8326, 0.0145], ["C", 0.4986, 0.3306, 0.0139], ["C", 0.6659, 0.6657, 0.0131], ["C", 0.8341, 0.0019, 0.014], ["C", 0.6641, 0.1648, 0.0131], ["C", 0.8317, 0.5009, 0.012], ["C", 0.9999, 0.8328, 0.0131], ["C", 0.9968, 0.3326, 0.0128], ["Si", 0.1669, 0.6659, 0.0536], ["Si", 0.3328, 0.0003, 0.0541], ["Si", 0.1678, 0.1671, 0.0546], ["Si", 0.3326, 0.4988, 0.0545], ["Si", 0.4986, 0.8331, 0.0557], ["Si", 0.4991, 0.332, 0.0545], ["Si", 0.6666, 0.6656, 0.0554], ["Si", 0.8341, 0.0014, 0.0558], ["Si", 0.6663, 0.1671, 0.0543], ["Si", 0.8336, 0.5004, 0.0535], ["Si", 0.0006, 0.8326, 0.0542], ["Si", 0.999, 0.3338, 0.054], ["C", 0.1667, 0.5, 0.0683], ["C", 0.3333, 0.8333, 0.0683], ["C", 0.1667, 1.0, 0.0683], ["C", 0.3333, 0.3333, 0.0683], ["C", 0.5, 0.6667, 0.0683], ["C", 0.5, 0.1667, 0.0683], ["C", 0.6667, 0.5, 0.0683], ["C", 0.8333, 0.8333, 0.0683], ["C", 0.6667, 1.0, 0.0683], ["C", 0.8333, 0.3333, 0.0683], ["C", 0.0, 0.6667, 0.0683], ["C", 0.0, 0.1667, 0.0683], ["Si", 0.1667, 0.5, 0.1094], ["Si", 0.3333, 0.8333, 0.1094], ["Si", 0.1667, 1.0, 0.1094], ["Si", 0.3333, 0.3333, 0.1094], ["Si", 0.5, 0.6667, 0.1094], ["Si", 0.5, 0.1667, 0.1094], ["Si", 0.6667, 0.5, 0.1094], ["Si", 0.8333, 0.8333, 0.1094], ["Si", 0.6667, 1.0, 0.1094], ["Si", 0.8333, 0.3333, 0.1094], ["Si", 0.0, 0.6667, 0.1094], ["Si", 0.0, 0.1667, 0.1094], ["C", 0.1667, 0.6667, 0.1231], ["C", 0.3333, 0.0, 0.1231], ["C", 0.1667, 0.1667, 0.1231], ["C", 0.3333, 0.5, 0.1231], ["C", 0.5, 0.8333, 0.1231], ["C", 0.5, 0.3333, 0.1231], ["C", 0.6667, 0.6667, 0.1231], ["C", 0.8333, 0.0, 0.1231], ["C", 0.6667, 0.1667, 0.1231], ["C", 0.8333, 0.5, 0.1231], ["C", 0.0, 0.8333, 0.1231], ["C", 0.0, 0.3333, 0.1231], ["Si", 0.1667, 0.6667, 0.1641], ["Si", 0.3333, 0.0, 0.1641], ["Si", 0.1667, 0.1667, 0.1641], ["Si", 0.3333, 0.5, 0.1641], ["Si", 0.5, 0.8333, 0.1641], ["Si", 0.5, 0.3333, 0.1641], ["Si", 0.6667, 0.6667, 0.1641], ["Si", 0.8333, 0.0, 0.1641], ["Si", 0.6667, 0.1667, 0.1641], ["Si", 0.8333, 0.5, 0.1641], ["Si", 0.0, 0.8333, 0.1641], ["Si", 0.0, 0.3333, 0.1641], ["C", 1.0, 0.5, 0.1777], ["C", 0.1667, 0.8333, 0.1777], ["C", 0.0, 0.0, 0.1777], ["C", 0.1667, 0.3333, 0.1777], ["C", 0.3333, 0.6667, 0.1777], ["C", 0.3333, 0.1667, 0.1777], ["C", 0.5, 0.5, 0.1777], ["C", 0.6667, 0.8333, 0.1777], ["C", 0.5, 1.0, 0.1777], ["C", 0.6667, 0.3333, 0.1777], ["C", 0.8333, 0.6667, 0.1777], ["C", 0.8333, 0.1667, 0.1777], ["Si", 1.0, 0.5, 0.2188], ["Si", 0.1667, 0.8333, 0.2188], ["Si", 0.0, 0.0, 0.2188], ["Si", 0.1667, 0.3333, 0.2188], ["Si", 0.3333, 0.6667, 0.2188], ["Si", 0.3333, 0.1667, 0.2188], ["Si", 0.5, 0.5, 0.2188], ["Si", 0.6667, 0.8333, 0.2188], ["Si", 0.5, 1.0, 0.2188], ["Si", 0.6667, 0.3333, 0.2188], ["Si", 0.8333, 0.6667, 0.2188], ["Si", 0.8333, 0.1667, 0.2188], ["C", 0.1667, 0.6667, 0.2325], ["C", 0.3333, 0.0, 0.2325], ["C", 0.1667, 0.1667, 0.2325], ["C", 0.3333, 0.5, 0.2325], ["C", 0.5, 0.8333, 0.2325], ["C", 0.5, 0.3333, 0.2325], ["C", 0.6667, 0.6667, 0.2325], ["C", 0.8333, 0.0, 0.2325], ["C", 0.6667, 0.1667, 0.2325], ["C", 0.8333, 0.5, 0.2325], ["C", 0.0, 0.8333, 0.2325], ["C", 0.0, 0.3333, 0.2325], ["H", 0.1667, 0.6667, 0.2558], ["H", 0.3333, 0.0, 0.2558], ["H", 0.1667, 0.1667, 0.2558], ["H", 0.3333, 0.5, 0.2558], ["H", 0.5, 0.8333, 0.2558], ["H", 0.5, 0.3333, 0.2558], ["H", 0.6667, 0.6667, 0.2558], ["H", 0.8333, 0.0, 0.2558], ["H", 0.6667, 0.1667, 0.2558], ["H", 0.8333, 0.5, 0.2558], ["H", 0.0, 0.8333, 0.2558], ["H", 0.0, 0.3333, 0.2558], ["La", 0.4831, 0.6243, 0.6686], ["O", 0.2911, 0.751, 0.8631], ["O", 0.3444, 0.1765, 0.6311], ["O", 0.1581, 0.8488, 0.6311], ["La", 0.0694, 0.553, 0.867], ["O", 0.4924, 0.04, 0.8422], ["O", 0.5063, 0.4912, 0.6299], ["La", 0.4937, 0.414, 0.8704], ["O", 0.6472, 0.3179, 0.9636], ["O", 0.8462, 0.1819, 0.6306], ["O", 0.8756, 0.0338, 0.6792], ["O", 0.7836, 0.0289, 0.8477], ["La", 0.2495, 0.9483, 0.8583], ["O", 0.226, 0.0098, 0.8005], ["Ga", 0.9196, 0.0939, 0.9416], ["O", 0.0405, 0.7196, 0.8304], ["La", 0.4816, 0.0308, 0.7908], ["O", 0.749, 0.7196, 0.6823], ["O", 0.8124, 0.292, 0.8992], ["O", 0.0037, 0.6898, 0.899], ["La", 0.2798, 0.7508, 0.9278], ["O", 0.1621, 0.8315, 0.9633], ["O", 0.7217, 0.5067, 0.765], ["La", 0.5908, 0.6052, 0.792], ["O", 0.5645, 0.6274, 0.843], ["O", 0.5215, 0.8483, 0.9076], ["La", 0.0752, 0.9257, 0.9265], ["O", 0.8624, 0.8217, 0.8098], ["O", 0.6643, 0.8356, 0.632], ["La", 0.8261, 0.4931, 0.9288], ["O", 0.8134, 0.1492, 0.9634], ["La", 0.7158, 0.2922, 0.736], ["O", 0.3723, 0.4032, 0.9149], ["La", 0.2776, 0.7947, 0.6645], ["O", 0.1833, 0.2586, 0.7033], ["O", 0.0034, 0.5079, 0.6331], ["La", 0.8386, 0.538, 0.6647], ["O", 0.032, 0.7407, 0.766], ["Ga", 0.0392, 0.8376, 0.7998], ["O", 0.039, 0.9582, 0.8733], ["La", 0.7269, 0.2363, 0.852], ["O", 0.0672, 0.1946, 0.9153], ["La", 0.0513, 0.3525, 0.6653], ["O", 0.7092, 0.2185, 0.7965], ["La", 0.8834, 0.4846, 0.7976], ["O", 0.037, 0.9508, 0.7165], ["O", 0.9714, 0.3548, 0.8363], ["La", 0.9569, 0.1082, 0.7286], ["O", 0.3704, 0.6669, 0.9643], ["O", 0.1755, 0.5106, 0.9065], ["Ga", 0.8238, 0.8643, 0.6539], ["O", 0.4609, 0.1729, 0.7491], ["O", 0.5368, 0.3879, 0.6857], ["La", 0.4005, 0.3541, 0.7326], ["O", 0.2509, 0.2305, 0.8423], ["O", 0.3889, 0.3689, 0.786], ["O", 0.953, 0.4082, 0.7557], ["O", 0.9966, 0.5065, 0.9624], ["La", 0.5547, 0.8346, 0.7365], ["Ga", 0.5015, 0.3311, 0.6478], ["La", 0.6196, 0.7179, 0.934], ["O", 0.8248, 0.3176, 0.6889], ["O", 0.8251, 0.9263, 0.9206], ["O", 0.7358, 0.4661, 0.8433], ["O", 0.5709, 0.8576, 0.7959], ["O", 0.0186, 0.6628, 0.7016], ["O", 0.488, 0.9898, 0.6316], ["La", 0.1586, 0.0721, 0.6686], ["O", 0.5137, 0.4931, 0.9651], ["Ga", 0.2365, 0.2036, 0.802], ["Ga", 0.4588, 0.3289, 0.9413], ["O", 0.3044, 0.9993, 0.6903], ["O", 0.1786, 0.3223, 0.6312], ["La", 0.673, 0.0751, 0.6655], ["O", 0.3316, 0.1715, 0.9633], ["La", 0.8405, 0.7268, 0.8603], ["O", 0.79, 0.8765, 0.7529], ["O", 0.5523, 0.299, 0.9098], ["Ga", 0.2007, 0.3836, 0.928], ["La", 0.0234, 0.1638, 0.8661], ["O", 0.0005, 0.0142, 0.9665], ["O", 0.8329, 0.6884, 0.6301], ["La", 0.1395, 0.5946, 0.7331], ["La", 0.5889, 0.1064, 0.9252], ["O", 0.0734, 0.1471, 0.7789], ["O", 0.6621, 0.333, 0.6316], ["O", 0.9868, 0.986, 0.6305], ["O", 0.7144, 0.0822, 0.7389], ["O", 0.3069, 0.9744, 0.9071], ["O", 0.2413, 0.5649, 0.6904], ["O", 0.5146, 0.8441, 0.6864], ["La", 0.8428, 0.7186, 0.7304], ["La", 0.5293, 0.8268, 0.8556], ["O", 0.3366, 0.8212, 0.7506], ["O", 0.4876, 0.9751, 0.965], ["O", 0.5149, 0.5961, 0.7395], ["O", 0.8256, 0.6803, 0.9622], ["La", 0.822, 0.0258, 0.7967], ["La", 0.2353, 0.9631, 0.7381], ["O", 0.6811, 0.6059, 0.8995], ["O", 0.3434, 0.6606, 0.6315], ["O", 0.159, 0.3339, 0.9654]]}, "definitions": "The barrier for holes is the channel's valence edge less the insulator's, and that for electrons is the insulator's conduction edge less the channel's. By our own rule, the glass's valence edge passes over one filled level for every 20 anions, which in oxides usually puts it 0.2 to 0.7 eV under the highest, and with nitrogen can put it further. Its conduction edge passes over up to as many empty levels that are spread over fewer than ten atoms.", "run_times": ["r²SCAN and HSE06 on the channel's crystal (8 atoms): 8 s on 16 vCPUs (Intel Xeon).", "melt, quench and vibrations of the glass with PET-MAD, 6 runs (100 atoms): 1,781 to 2,441 s each on 4 vCPUs (AMD EPYC).", "r²SCAN relaxation of the glass in the DFT code, 6 runs (100 atoms): 227 to 1,000 s each on 16 vCPUs (AMD EPYC, Intel Xeon).", "levels of the glass in the DFT code, once with HSE06 and twice with dielectric-dependent PBE0, 6 runs (100 atoms): 299 to 609 s each on 16 vCPUs (AMD EPYC).", "melt and quench of the insulator on the channel with PET-MAD, 10 runs (270 atoms): 786 to 2,167 s each on 16 vCPUs (AMD EPYC, Intel Xeon).", "r²SCAN relaxation of the stack in the DFT code, 10 runs (366 atoms): 319 to 1,070 s each on 16 vCPUs (AMD EPYC, Intel Xeon)."]}